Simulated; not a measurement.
{"formula": "Ti9Ta4Al11", "space_group": "Cmmm", "property": "Bader charges", "method": {"name": "r²SCAN, with Bader's analysis of the density", "program": "our DFT code", "known_error": "In our tests on over 100 crystals, our DFT code's and VASP's mean charges of an element differed by 0.01 e in the median, and by about 0.3 e at most, in perchlorates, where our DFT code's match a calculation with all the electrons."}, "notes": ["Sites are numbered by element in the order of the structure's list, and are given only where an element's atoms differ by 0.05 e or more.", "A Bader charge is not an oxidation state: in a salt it's usually smaller, and in an alloy it also counts how the atoms share the space.", "Our own script averages the atoms' charges, and gives any maximum of the density on a bond between two like atoms of a non-metal or metalloid to those atoms.", "Electrons between the atoms, as in an electride, count as an atom's unless the density has a maximum there.", "The values leave out spin–orbit coupling.", "The remaining notes are on the crystal's structure and ground state.", "r²SCAN can give a metal moments that are too large, or that the real one lacks, and can choose the wrong order."], "caution": "The crystal's structure or ground state is in some doubt; see the notes after the results.", "values": {"mean_charges_e": {"Ti": 0.8, "Ta": -0.51, "Al": -0.47}, "charges_of_unlike_sites_e": {"Ti1": 0.79, "Ti2": 0.77, "Ti3": 0.83, "Al1": -0.76, "Al2": -0.22, "Al3": -0.31, "Al4": -0.84, "Al5": -0.41}, "mean_basin_volumes_Å3": {"Ti": 12.9, "Ta": 21.0, "Al": 17.7}}, "structure": {"cell": {"a": 16.898, "b": 16.743, "c": 2.79}, "sites": [["Ti", "2a", 0, 0, 0], ["Ti", "8p", 0.1193, 0.4151, 0], ["Ti", "8p", 0.1239, 0.2477, 0], ["Ta", "8p", 0.1365, 0.0846, 0], ["Al", "2c", 0.5, 0, 0.5], ["Al", "4h", 0.2588, 0, 0.5], ["Al", "4j", 0, 0.1516, 0.5], ["Al", "4j", 0, 0.3287, 0.5], ["Al", "8q", 0.2449, 0.3322, 0.5]], "relaxed_in": "r²SCAN", "starting_structure": "a calculated one from the Alexandria database"}, "ground_state": {"method": "r²SCAN", "program": "our DFT code", "energy_above_hull_meV_per_atom": 69, "magnetic_order": "ferromagnetic", "kind_of_order_is_decided_in_this_method": false}, "notes_on_the_results": {"notes": ["The remaining notes are on the crystal's structure and ground state.", "The magnetic order is undecided, since the lowest states are too close to rank with confidence."]}, "run_times": {"this_property": ["Our DFT code, r²SCAN single point with Bader charges (24 atoms, 312 k-points, spin-polarised): 1.9 min on 16 vCPUs (AMD EPYC)."]}}